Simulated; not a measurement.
{"formula": "Ag2SiP2", "space_group": "I-42d", "property": "refractive index and optical absorption", "method": {"name": "r²SCAN by independent particles, moved to HSE06's gap, without excitons, local fields, phonons or spin–orbit coupling", "program": "dft", "known_error": "In our tests on 54 crystals with direct gaps over 1.2 eV, it missed the refractive index measured below the gap by 3% on average, while Abbe numbers were about a quarter too high, and absorption near the edge was often only half the measured."}, "notes": ["The onsets share the error of HSE06's gap. In our tests on 80 compounds of Cu or Ag, HSE06 missed the measured gap by 0.35 eV on average, and was usually too narrow."], "caution": "Some of these results are doubtful; see the notes after them.", "values": {"refractive_index_at_long_wavelengths": 3.46, "electronic_permittivity": 12.0, "refractive_index_at_589_nm": 4.22, "refractive_index_at_589_nm_by_polarisation": {"across c": 4.24, "along c": 4.18}, "birefringence_at_long_wavelengths": 0.032, "birefringence_at_589_nm": 0.053, "abbe_number": null, "onset_of_direct_absorption_at_1_per_μm_eV": 2.01, "onset_above_band_gap_eV": 1.37, "onset_of_direct_absorption_at_10_per_μm_eV": 2.47, "direct_absorption_at_589_nm_per_μm": 1.2, "efficiency_of_an_ideal_solar_cell_0.5_μm_thick_by_direct_absorption_percent": 5.3}, "structure": {"cell": {"a": 6.562, "c": 8.524}, "sites": [["Ag", "8d", 0.4483, 0.25, 0.125], ["Si", "4a", 0, 0, 0], ["P", "8d", 0.8302, 0.25, 0.125]], "relaxed_in": "r²SCAN", "starting_structure": "a calculated one from the Materials Project"}, "ground_state": {"method": "r²SCAN", "program": "dft", "energy_above_hull_meV_per_atom": 0, "magnetic_order": "none"}, "notes_on_the_results": {"notes": ["Every transition is moved up by 0.26 eV, which makes the least direct gap 0.64 eV, as in HSE06. That is also its band gap, to within 0.02 eV.", "The transition across r²SCAN's least direct gap, at Γ, is forbidden or nearly so: its Kane energy 2|p|²/m is under 0.01 eV. The first transition at that point whose mean Kane energy is 1 eV or more lies 1.15 eV higher.", "Direct absorption that is under 1 per μm, but can still matter in a thick piece, begins at the least direct gap of 0.64 eV.", "Some polarisation reaches 1 per μm at 1.88 eV, and at 2.14 eV all of them do, a spread of 0.25 eV. By axis, it is first reached at 2.14 eV across c and 1.88 eV along c.", "Up to 8 eV, the mean ε₂, smoothed, has a peak of 22 at 3.7 eV.", "Light of 589 nm lies above the direct gap, so the index there is the real part of a complex one, which we haven't tested and which can change fast with the wavelength. The mean index rises by 1.0043 from 656 to 486 nm, for an Abbe number of 3.2, which doesn't count, since the crystal absorbs at or near those wavelengths.", "Sunlight (AM1.5G) offers 61.2 mA/cm² above the band gap of 0.63 eV, of which a film 500 nm thick on a mirror, with no reflection at its front, absorbs 17.5. With only the radiative loss of a perfect absorber with that gap, a film's efficiency would be 5.3%.", "The remaining notes are on the crystal's structure and ground state.", "In r²SCAN, a gap as narrow as this crystal's is often half the real one, or less."]}, "run_times": {"this_property": ["HSE06 single point with band energies (10 atoms, 5×5×5 k-mesh, bands at 3 k-points): 49 s on 16 vCPUs (AMD EPYC).", "r²SCAN single point with independent-particle optics, 2 runs (10 atoms, 192 k-points): 10 s (1 k-point for the optics, 13 empty bands) and 2.4 min (37 empty bands) on 4 vCPUs (AMD EPYC).", "Together these used 23 vCPU-minutes."]}}